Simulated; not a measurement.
{"formula": "AgNbO3", "space_group": "Pm-3m", "property": "orbital make-up of the electronic states", "method": {"name": "r²SCAN, with Löwdin's projections of the states", "program": "our DFT code", "known_error": "In our tests on 61 crystals, our DFT code and VASP agreed within 0.05 eV on a centre and 1 point on a share nine times in ten, but another choice of orbitals often changes a share by 10 to 60% of itself, and typically moves a centre by 0.1 eV, or by 0.3 for an early metal's d and 0.7 for a metal's p."}, "notes": ["Our DFT code projects the states on free atoms' orbitals, made orthogonal by Löwdin's method, and our own script averages over energy, so counts and shares are approximate.", "A shell's centre is the mean energy of the middle 80% of its filled states, over all its element's atoms, and its marks are the means around their 10% and 90% points. Its count includes its share of the bonds, so a formally empty shell has one too.", "What a shell has below the lowest energy that is counted, as in the 2s bands of N, O and F, is left out, so its count can be short.", "Energies are from the valence-band top, and states are counted down to −12 eV. A shell may have gaps between its marks, so its centre is a mean and needn't be a level. Weight in a distant band can pull a mark far out, and the centre too.", "The shares of the highest filled and the lowest empty state are means over any states that are degenerate with them. Those within 0.3 eV can differ, since a flatter band nearby can outweigh that state.", "The rest of the states lies in shells that aren't named, such as most elements' outer s, or in no orbital, as between the atoms. Most metals' empty p shells aren't projected on, so their neighbours' counts and shares take in part of that weight.", "The remaining notes are on the crystal's structure and ground state.", "A real form can lie above another if it is made at high pressure or temperature. DFT can also misrank two forms, as r²SCAN puts rutile above anatase, and hcp Co above bcc.", "r²SCAN puts Cu's and Ag's filled d levels too high, so such a compound's gap is typically 0.8 to 1.5 eV too narrow, and can close."], "values": {"filled_shells": {"Ag 4d": {"electrons_per_atom": 9.9, "centre_eV": -1.34, "lower_mark_eV": -2.8, "upper_mark_eV": -0.4}, "Nb 4d": {"electrons_per_atom": 2.5, "centre_eV": -4.29, "lower_mark_eV": -5.6, "upper_mark_eV": -1.9}, "O 2p": {"electrons_per_atom": 4.9, "centre_eV": -2.73, "lower_mark_eV": -5.1, "upper_mark_eV": -0.4}}, "shares_within_0.3_eV_of_the_valence_band_top_percent": {"O 2p": 63, "Ag 4d": 36, "Nb 4d": 1, "the rest": 1}, "shares_within_0.3_eV_of_the_conduction_band_bottom_percent": {"Nb 4d": 94, "O 2p": 4, "Ag 4d": 2, "the rest": 1}, "shares_of_the_highest_filled_state_percent": {"O 2p": 79, "Ag 4d": 20}, "shares_of_the_lowest_empty_state_percent": {"Nb 4d": 100}}, "structure": {"cell": {"a": 3.961}, "sites": [["Ag", "1a", 0, 0, 0], ["Nb", "1b", 0.5, 0.5, 0.5], ["O", "3c", 0, 0.5, 0.5]], "relaxed_in": "r²SCAN", "starting_structure": "a calculated one from the Materials Project"}, "ground_state": {"method": "r²SCAN", "program": "our DFT code", "energy_above_hull_meV_per_atom": 45, "magnetic_order": "none"}, "notes_on_the_results": {"notes": ["The remaining notes are on the crystal's structure and ground state.", "The crystal lies 45 meV per atom above another structure of this formula, one built by analogy in space group C2/m.", "Another structure of this formula, a measured one (COD 1100916) in space group Pbcm, lies 29 meV per atom below the crystal."]}, "run_times": {"this_property": ["Our DFT code, r²SCAN single point with density of states (5 atoms, 7×7×7 k-mesh, 14×14×14 k-mesh for the density of states): 8 s on 4 vCPUs (AMD EPYC)."]}}